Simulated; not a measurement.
{"formula": "CaB2C6", "space_group": "Fmm2", "property": "a calculation that gave no result", "of": {"calculation": "a switching path"}, "method": {"name": "a switching path, for the crystal as relaxed in r²SCAN", "program": "The DFT code for the ground state"}, "structure": {"cell": {"a": 5.145, "b": 8.849, "c": 9.01}, "sites": [["Ca", "4a", 0, 0, 0], ["B", "8c", 0, 0.2422, 0.336], ["C", "8b", 0.25, 0.25, 0.0841], ["C", "8b", 0.25, 0.25, 0.4234], ["C", "8c", 0, 0.2483, 0.1648]], "relaxed_in": "r²SCAN", "starting_structure": "a calculated one from the Materials Project"}, "ground_state": {"method": "r²SCAN", "program": "dft", "energy_above_hull_meV_per_atom": 42, "magnetic_order": "none"}, "notes_on_the_results": {"notes": ["The polarisation would be the change from a reference, a non-polar structure halfway to the reversed crystal, and each one that DFT was given couldn't be relaxed, or changed too far as it relaxed.", "The remaining notes are on the crystal's structure and ground state.", "At its size, the gap in r²SCAN is typically 20 to 40% too narrow, by our tests, and can be under half the real one."]}, "run_times": {"this_calculation": ["r²SCAN relaxation, 8 runs (9 atoms): from 10 s (288 k-points, 5 steps) to 19 s (192 k-points, 20 steps) on 16 vCPUs (AMD EPYC), summing to 2.0 min.", "r²SCAN single point (9 atoms, 640 k-points): 9 s on 16 vCPUs (AMD EPYC).", "Together these used 35 vCPU-minutes."]}}